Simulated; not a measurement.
{"formula": "CoS", "space_group": "P4/nmm", "property": "altermagnetism and spin splitting", "method": {"name": "r²SCAN+rVV10", "program": "dft", "known_error": "Its classing of a given order agreed with a second analysis for all 137 antiferromagnets in our tests, so it is as sure as the calculated order and structure."}, "notes": ["These values belong to the calculated collinear order, which may well not be the real one, and another order would have others.", "The remaining notes are on the crystal's structure and ground state.", "Without a U, r²SCAN+rVV10 can turn an insulating sulfide or selenide with moments into a metal, as r²SCAN did GaV₄S₈ in our tests, though most such metals had no gap in HSE06 either.", "r²SCAN+rVV10 can give a metal moments that are too large, or that the real one lacks, and can choose the wrong order."], "caution": "The crystal's structure or ground state is in some doubt; see the notes after the results.", "values": {"is_altermagnet": false, "largest_spin_moment_within_a_sphere_μB": 0.53}, "structure": {"origin_choice": 2, "cell": {"a": 3.606, "c": 4.82}, "sites": [["Co", "2a", 0.75, 0.25, 0], ["S", "2c", 0.25, 0.25, 0.2455]], "relaxed_in": "r²SCAN+rVV10", "starting_structure": "a calculated one from the Alexandria database"}, "ground_state": {"method": "r²SCAN+rVV10", "program": "dft", "energy_above_hull_meV_per_atom": 134, "magnetic_order": "antiferromagnetic", "kind_of_order_is_decided_in_this_method": false}, "notes_on_the_results": {"notes": ["In the calculated order, spins are parallel out to 3.61 Å, and opposed in all of the Co–Co pairs at 4.82 Å and in none at 5.10 Å. The real crystal's pattern can be another.", "It isn't an altermagnet, since a translation takes one spin's atoms to the other's, which makes the two spins' bands the same at every k-point. None of the orders that were searched is one.", "The remaining notes are on the crystal's structure and ground state.", "The crystal's relaxation began in space group P2_1/m with 4 atoms in the primitive cell, and ended within 0.03 Å of the higher symmetry of space group P4/nmm.", "The crystal lies 134 meV per atom above another structure of this formula, one from our own calculations in space group F-43m.", "The magnetic order is undecided, since the lowest states are too close to rank with confidence."]}}